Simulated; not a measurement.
{"property": "core-level binding energies and their shifts (XPS)", "surface": "β-Si₃N₄(0001) with 6.0 F and 6.0 NH per nm²", "species": "HfCl4 (hafnium tetrachloride), adsorbed whole. Its Hf is bonded to 1 F of the surface.", "structure_from": "r²SCAN+rVV10 in our DFT code relaxed it, after a search with a learned potential. It's the lowest structure found in which the adsorbate stays whole, and its reactions, which may lead lower, weren't searched for. In that functional it lies at -0.66 eV from the clean slab and the free adsorbate.", "series": ["Core levels after adsorption of compounds of Hf on β-Si₃N₄(0001) with 6.0 F and 6.0 NH per nm², changing the ligands", "Core levels after adsorption of the compounds MCl4 on β-Si₃N₄(0001) with 6.0 F and 6.0 NH per nm², changing the central atom M", "Core levels after adsorption of HfCl4 on β-Si₃N₄(0001), changing how the surface is ended"], "slab": "The slab was cut from the bulk crystal, with five atomic planes. Its lowest layers are held at the bulk's places, and their cut bonds are capped with H. Its top was annealed with the learned potential PET-MAD-S 1.6, and r²SCAN+rVV10 then chose among several forms. Here its cell has 45 Si, 60 N, 27 H, 9 F, Hf and 4 Cl in all, on 1.50 nm², which makes 0.67 of the added species per nm². The crystal's own narrow channels run straight through the slab, to its held back. Its lowest empty level lies at its back.", "definition": "A binding energy is the energy that takes one electron out of that atom's core shell, with the other electrons relaxed and the nuclei held, as in the main line of an X-ray photoelectron spectrum (XPS). It counts from the clean face's vacuum level, with the substrate's own lines held where they are on the clean face, as spectra are aligned in practice. A measured spectrum counts from the sample's Fermi level, and so lies several eV lower, so it's the distances between the lines here, the substrate's included, that compare with one. A shift is this line less the other, so that a positive one is a higher binding energy. Its initial-state part is the change in the depth of the shell's Kohn–Sham level without a hole, and its final-state part is the rest, which is negative where the hole is better screened. Satellites, multiplets and vibrations are left out.", "method": "Plane-wave PAW DFT in VASP 6.6.1, in r²SCAN, HSE06 and PBEsol, all on that one structure, with a cutoff of 450 eV, real-space projectors, Gaussian smearing of 0.05 eV, the Γ point, and the Coulomb kernel cut off across the vacuum. The PAW files are Si_GW, N_GW, H, F, Hf_sv_GW and Cl_GW. Each energy is the difference of two self-consistent total energies, with and without the hole (ΔSCF). The hole is spherical and has no spin, and the rest of the core is frozen. The runs have no spin. The electron leaves the slab. Our own classical correction turns the thin slab, with a hole in every cell, into a thick solid with one hole. It treats the hole as a charge in a layered dielectric (after Komsa and Pasquarello, Phys. Rev. Lett. 110, 095505, 2013), whose permittivity is the slab's own answer to a field in r²SCAN. With a hole the bands' fillings are held, with few or no empty bands, so VASP's warnings of too few bands and of their order are expected. The energy is minimised until a step gains under 3 meV, or for at most 16 steps (twice, if those still gain over 30), in PBEsol from the ground state's orbitals, and then in each other functional from the last one's. That aims at the state which grows out of the ground state, though where the hole pulls an empty level down, electrons can drift into it. Charges are Bader's, from critic2, and count the hole's own. They're only a rough guide to a shift, since a hole makes its atom's basin swell, and the border between two atoms of one element moves easily. So a species' gain of Bader electrons overstates what the hole draws from the slab, most of all where its atom is bonded to the surface. A bond here is a distance within about 0.4 Å of the sum of two covalent radii.", "scale": "The calculation gives only differences, so each functional is made to match one measured line of each element, which no shift depends on: Hf 4f7/2 at 14.2 eV from the Fermi level in hafnium (as given by the X-Ray Data Booklet), with HSE06 made to match r²SCAN on HfCl4 gas instead; Cl 2p3/2 at 207.39 eV in HCl gas (as given by Beach, 1985); F 1s at 694.31 eV in HF gas (as given by Beach, 1985); N 1s at 405.52 eV in NH3 gas (as given by Jana and Herbert, 2023); Si 2p3/2 at 107.1 eV in SiH4 gas (our estimate from the 107.3 eV that Ozaki et al., 2016 give for Si 2p, which we take for the doublet's centre). ", "known_errors": "Our lab check was on OH, water and small molecules on oxides, half of them on TiO₂. r²SCAN missed 14 measured shifts between two lines of one element in one sample by 0.30 eV on average, or 11% of their mean size (HSE06 by 0.31 eV and PBEsol by 0.29 eV), and by 1.1 at most, and had the right sign in 14 of the 14 of 0.2 eV or more. It missed 4 distances between lines of unlike elements by 0.34 eV on average, or 0.16% (HSE06 by 0.26 eV and PBEsol by 0.53 eV), and by 0.5 at most. That met our own marks. It had no case like this one, with such a species on this sort of substrate, so these values' errors may be larger. A transition metal's own line in a compound is less sure: r²SCAN missed 6 measured shifts of Ti, Cr, Fe and Co between gases by 0.45 eV on average, or 18% (HSE06 by 0.30 eV). The scale of Hf is set in a metallic crystal, and carries over to other materials less well. On such scales r²SCAN's binding energies of gases were off from measurements by -0.1 to +0.1 eV for Sn, -1.2 to -0.3 eV for Ti, -1.1 to -0.3 eV for Cr, +0.3 to +0.4 eV for Fe and +0.2 to +0.9 eV for Co (at most 0.3%), and no other element was tested. A distance between such a line and another element's has that error too, and shifts between like compounds should be surer. On the molecules by which we chose the PAW files, r²SCAN's shifts differed on average from those of all-electron PySCF, whose whole core relaxes, by 0.04 eV for Hf (2%; 3 molecules; 0.25 eV in the final-state part alone), 0.09 eV for Cl (3%; 7 molecules; 0.03 eV in the final-state part alone), 0.03 eV for F (3%; 8 molecules; 0.01 eV in the final-state part alone), 0.04 eV for N (1%; 8 molecules; 0.02 eV in the final-state part alone) and 0.18 eV for Si (7%; 6 molecules; 0.11 eV in the final-state part alone). In tests on a few insulators and semiconductors, a line moved by 0.03 eV on average and 0.16 at most with the holes twice as far apart, at the same coverage (21 holes, in PBEsol); by 0.03 eV on average and 0.10 at most with a thicker slab (9 holes, in PBEsol); by 0.01 eV on average and 0.08 at most with a finer k-mesh (15 holes, in PBEsol); by 0.03 eV on average and 0.13 at most with a cutoff of 600 eV and exact projectors (9 holes, in r²SCAN). Between our thin slabs of one compound, the distance of the substrate's own lines from each other varies by up to about 0.4 eV (0.7 in SrTiO₃). No shift of a surface species from a free molecule was checked against measurements, and such a one also has the error of the face's vacuum level. The lines are for this coverage, and include the field of the species in the other cells. In three PBEsol tests outside metals, a quarter of the coverage moved a line by 0.14 to 0.37 eV, or 14 to 27% of the species' change to the vacuum level. A line also depends on its structure: bonds 0.02 Å shorter moved one molecule's Hf 4f by 0.22 eV.", "substrate": {"about": "Its own lines are of a hole on one atom near the clean slab's middle, which is only 4 Å under its outermost atoms, moved by their initial-state shifts to the mean of that element's atoms there.", "binding_energy_eV": {"Si 2p3/2": {"r²SCAN": 106.79, "HSE06": 106.86, "PBEsol": 106.63}, "N 1s": {"r²SCAN": 402.71, "HSE06": 402.8, "PBEsol": 402.81}}, "standard_deviation_of_those_atoms'_levels_in_r²SCAN_eV": {"Si": 0.01, "N": 0.11}, "electronic_permittivity_in_the_slab's_middle_in_r²SCAN": 4.0, "change_of_the_vacuum_level_from_the_clean_face's_in_r²SCAN_eV": 0.44}, "lines": [{"line": "Hf 4f7/2", "atom": "Hf1", "which_is": "Hf in HfCl4, bonded to 4 Cl, and to F of the surface", "atoms_like_it_with_itself": 1, "bond_lengths_ang": {"Cl": [2.3, 2.32, 2.32, 2.35], "surface F": [2.39]}, "height_over_the_clean_face's_outermost_heavy_atom_ang": 2.4, "binding_energy_eV": {"r²SCAN": 23.15, "HSE06": 23.16, "PBEsol": 22.73}, "shifts": [{"from": "free HfCl4's Hf bonded to 4 Cl", "eV": {"r²SCAN": -1.11, "HSE06": -1.1, "PBEsol": -1.15}, "initial-state_part_in_r²SCAN_eV": -0.25, "final-state_part_in_r²SCAN_eV": -0.86}], "in_r²SCAN": {"bader_charge_without_and_with_the_hole_e": [2.37, 2.37], "species'_gain_of_bader_electrons_with_the_hole": 0.09, "correction_for_the_hole's_images_already_included_eV": 2.51}}, {"line": "Cl 2p3/2", "atom": "Cl2", "which_is": "Cl in HfCl4, bonded to Hf", "atoms_like_it_with_itself": 4, "bond_lengths_ang": {"Hf": [2.32]}, "height_over_the_clean_face's_outermost_heavy_atom_ang": 2.0, "binding_energy_eV": {"r²SCAN": 204.71, "HSE06": 204.71, "PBEsol": 204.69}, "shifts": [{"from": "free HfCl4's Cl bonded to Hf", "eV": {"r²SCAN": -1.42, "HSE06": -1.44, "PBEsol": -1.45}, "initial-state_part_in_r²SCAN_eV": -0.54, "final-state_part_in_r²SCAN_eV": -0.88}], "in_r²SCAN": {"bader_charge_without_and_with_the_hole_e": [-0.58, 0.12], "species'_gain_of_bader_electrons_with_the_hole": 0.05, "range_of_the_like_atoms'_initial-state_shifts_from_this_one_eV": [-0.08, 0.17], "correction_for_the_hole's_images_already_included_eV": 2.47}}, {"line": "F 1s", "atom": "F3", "which_is": "surface F bonded to Si, and to Hf of the species", "atoms_like_it_with_itself": 1, "bond_lengths_ang": {"Si": [1.63], "species Hf": [2.39]}, "height_over_the_clean_face's_outermost_heavy_atom_ang": 0.0, "binding_energy_eV": {"r²SCAN": 692.52, "HSE06": 692.45, "PBEsol": 692.35}, "in_r²SCAN": {"bader_charge_without_and_with_the_hole_e": [-0.88, -0.08], "correction_for_the_hole's_images_already_included_eV": 2.2}}], "agreement_of_the_functionals": {"shifts_whose_sign_they_agree_on": 2, "shifts_whose_sign_they_disagree_on": 0, "their_mean_span": "0.04 eV, or 3% of the shifts' mean size"}, "clean_face's_top_atoms'_binding_energies_in_r²SCAN_eV": ["F bonded to Si, 0.0 Å deep: 691.83"], "structure": {"about": "In Å, with z along the outward normal. The atoms with lines are numbered, and the rest of the species and the slab's nearest atoms follow.", "cell_ang": [[13.158, 0.0, 0.0], [-6.579, 11.395, 0.0], [0.0, 0.0, 23.0]], "atoms": ["Hf1 0.00 0.00 0.00", "Cl2 1.90 -1.27 -0.36", "F3 -0.17 -0.36 -2.36", "Cl -1.98 -1.20 -0.02", "Cl -0.07 2.18 -0.88", "Cl 0.21 0.49 2.24", "Si -0.64 -1.19 -3.69", "H 1.49 1.40 -2.86", "N -2.32 -1.39 -3.52", "N 0.11 -2.70 -3.69", "N -0.13 -0.36 -5.10", "H -1.98 1.67 -2.81", "N 1.93 0.98 -3.68", "H 0.14 -3.22 -2.82", "H 0.11 4.37 -2.82", "N -2.39 1.35 -3.69", "F 2.27 3.75 -2.38", "Si 0.91 1.02 -5.06", "F -2.48 3.81 -2.38", "F 4.15 0.02 -2.39", "F 2.25 -3.88 -2.39", "Si -3.36 -0.03 -3.65", "F -4.32 -0.06 -2.38", "F -2.46 -3.79 -2.38"]}, "run_times": ["the ground state of a slab in VASP, in PBEsol and then r²SCAN and then HSE06, with its answer to a field (146 atoms): 4,317 s on 16 vCPUs (AMD EPYC).", "a core hole of a slab in VASP, in PBEsol and then r²SCAN and then HSE06, 3 runs (146 atoms): 859 to 1,617 s each on 16 vCPUs (AMD EPYC, Intel Xeon)."]}